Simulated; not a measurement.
{"formula": "C8H18BBr2NO2", "space_group": "P-1", "property": "band gap under pressure", "method": {"name": "r²SCAN+rVV10, from cells of slightly less and more volume with the shape and atoms relaxed, at 0 K", "program": "dft", "known_error": "In our tests of r²SCAN on nine mostly stiff crystals without moments, the gap's dE/d ln V was on average 1.0 eV from the measured one and its dE/dP 7 meV per GPa, though a soft crystal's error per GPa can be many times that."}, "notes": ["Its molecules, chains or layers are only weakly bound to one another, so the modulus, and any slope per GPa, is rough.", "The remaining notes are on the crystal's structure and ground state.", "In a crystal of molecules, the gap in r²SCAN+rVV10 was typically 35 to 45% narrower than by G₀W₀ in our tests."], "caution": "Some of these results are doubtful; see the notes after them.", "values": {"gap_slope_with_pressure_meV_per_GPa": -70.7, "gap_slope_with_log_volume_eV": 0.66, "least_direct_gap_slope_with_log_volume_eV": 0.6, "hydrostatic_bulk_modulus_GPa": 9.3}, "structure": {"cell": {"a": 6.763, "b": 9.392, "c": 10.38, "alpha": 103.44, "beta": 101.34, "gamma": 99.28}, "sites": [["C", "2i", 0.0787, 0.1123, 0.3834], ["C", "2i", 0.0566, 0.6991, 0.7293], ["C", "2i", 0.1188, 0.2199, 0.2974], ["C", "2i", 0.2635, 0.0464, 0.7], ["C", "2i", 0.2473, 0.6202, 0.0916], ["C", "2i", 0.2787, 0.8876, 0.1388], ["C", "2i", 0.3248, 0.331, 0.3656], ["C", "2i", 0.3269, 0.7711, 0.3256], ["H", "2i", -0.017, 0.8384, 0.5312], ["H", "2i", 0.0232, 0.6243, 0.7924], ["H", "2i", 0.0749, 0.6308, 0.6331], ["H", "2i", 0.0851, 0.6136, 0.0923], ["H", "2i", 0.1304, 0.1521, 0.1989], ["H", "2i", 0.1161, 0.8697, 0.1399], ["H", "2i", 0.1616, 0.7598, 0.3163], ["H", "2i", 0.2047, 0.7764, 0.7813], ["H", "2i", 0.2198, 0.0774, 0.4222], ["H", "2i", 0.3207, 0.4006, 0.465], ["H", "2i", 0.2695, 0.6151, -0.0101], ["H", "2i", 0.2964, 0.8806, 0.0359], ["H", "2i", 0.3023, 0.5293, 0.1256], ["H", "2i", 0.3596, 0.405, 0.3022], ["H", "2i", 0.3628, 0.9957, 0.2073], ["H", "2i", 0.3784, 0.6783, 0.3581], ["H", "2i", 0.4109, 0.877, 0.3974], ["H", "2i", 0.4522, 0.2734, 0.3809], ["B", "2i", 0.3915, 0.2063, 0.8052], ["O", "2i", 0.0624, 0.026, 0.6998], ["O", "2i", 0.3328, 0.954, 0.6289], ["N", "2i", 0.3664, 0.7671, 0.1874], ["Br", "2i", 0.2778, 0.3742, 0.7442], ["Br", "2i", 0.346, 0.2098, 0.9945]], "relaxed_in": "r²SCAN+rVV10", "starting_structure": "a measured one from the Crystallography Open Database"}, "ground_state": {"method": "r²SCAN+rVV10", "program": "dft", "energy_above_hull_meV_per_atom": 169, "band_gap_eV": 4.6, "magnetic_order": "none"}, "notes_on_the_results": {"notes": ["With 2% less and more volume (steps of 0.02 in ln V), and the shape and atoms relaxed, the pressure changes by +0.20 and −0.17 GPa, which is a bulk modulus of 9.3 GPa. Each 1% of volume changes a by 0.24%, b by 0.26% and c by 0.48%, and the angles too.", "The r²SCAN+rVV10 gap changes by −13 meV when squeezed and by +13 meV when stretched, so dE/d ln V is 0.66 eV and dE/dP is −70.7 meV per GPa.", "The least direct gap changes by −12 meV when squeezed and by +12 meV when stretched, so its dE/d ln V is 0.60 eV and its dE/dP is −63.8 meV per GPa.", "A slope of under 1 eV in the volume is within the method's error, so even its sign is unsure.", "The remaining notes are on the crystal's structure and ground state.", "Its volume ends 7% smaller than in the measured structure from which it began. The calculation leaves out thermal and zero-point expansion."]}, "run_times": {"this_property": ["r²SCAN+rVV10 relaxation in a fixed cell, 11 runs (64 atoms, 72 k-points): from 46 s (1 step) to 2.8 min (10 steps) on 16 vCPUs (Intel Xeon), summing to 21 min.", "r²SCAN+rVV10 single point with band energies, 3 runs (64 atoms, 16 k-points, bands at 83 k-points): 34 s to 2.3 min each on 16 vCPUs (Intel Xeon), summing to 3.5 min.", "Together these used 6.5 vCPU-hours."]}}